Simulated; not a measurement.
{"formula": "Na2Ca3PuO6", "space_group": "C2/m", "property": "orbital make-up of the electronic states", "method": {"name": "r²SCAN+U (U = 1 eV on Pu), with Löwdin's projections of the states", "program": "dft", "known_error": "We haven't tested it with a U on an f shell, and without a U another choice of orbitals often changes a share by 10 to 60% of itself, and typically moves a centre by 0.1 eV, or by 0.3 for an early metal's d and 0.7 for a metal's p."}, "notes": ["The DFT code projects the states on free atoms' orbitals, made orthogonal by Löwdin's method, and our own script averages over energy, so counts and shares are approximate.", "A shell's centre is the mean energy of the middle 80% of its filled states, over all its element's atoms, and its marks are the means around their 10% and 90% points. Its count includes its share of the bonds, so a formally empty shell has one too.", "What a shell has below the lowest energy that is counted, as in the 2s bands of N, O and F, is left out, so its count can be short.", "Energies are from the valence-band top, and states are counted down to −12 eV. A shell may have gaps between its marks, so its centre is a mean and needn't be a level. Weight in a distant band can pull a mark far out, and the centre too.", "The U lowers the filled states of the shell that it acts on and raises the empty ones, so these figures depend on its size.", "In reality the 5f states of Pu are much changed by spin–orbit coupling and by correlation, which are left out, so their figures are only a rough guide.", "The shares of the highest filled and the lowest empty state are means over any states that are degenerate with them. Those within 0.3 eV can differ, since a flatter band nearby can outweigh that state.", "The rest of the states lies in shells that aren't named, such as most elements' outer s, or in no orbital, as between the atoms. Most metals' empty p shells aren't projected on, so their neighbours' counts and shares take in part of that weight.", "The empty d shell of Ca is projected on for the shares, and not for the counts.", "The d shells of Ca and Pu are wide enough to take in part of the neighbours' states, so their weight in the filled states can be too high.", "The remaining notes are on the crystal's structure and ground state.", "r²SCAN+U can choose the wrong magnetic order, or give one to a crystal that really has none."], "caution": "The crystal's structure or ground state is in some doubt; see the notes after the results.", "structure": {"cell": {"a": 5.87, "b": 10.126, "c": 5.858, "beta": 109.44}, "sites": [["Na", "4g", 0, 0.1657, 0], ["Ca", "2c", 0, 0, 0.5], ["Ca", "4h", 0, 0.3272, 0.5], ["Pu", "2b", 0, 0.5, 0], ["O", "4i", 0.2797, 0, 0.249], ["O", "8j", 0.2393, 0.346, 0.2554]], "relaxed_in": "r²SCAN+U (U = 1 eV on Pu)", "starting_structure": "a calculated one from the Alexandria database"}, "values": {"filled_shells": {"Pu 6d": {"electrons_per_atom": 1.5, "centre_eV": -3.01, "lower_mark_eV": -3.6, "upper_mark_eV": -2.3}, "Pu 5f": {"electrons_per_atom": 4.8, "centre_eV": -1.24, "lower_mark_eV": -2.7, "upper_mark_eV": -0.1}, "O 2p": {"electrons_per_atom": 5.2, "centre_eV": -2.23, "lower_mark_eV": -3.3, "upper_mark_eV": -1.3}}, "shares_within_0.3_eV_of_the_valence_band_top_percent": {"Pu 5f": 64, "O 2p": 31, "Ca 3d": 2, "the rest": 3}, "shares_within_0.3_eV_of_the_conduction_band_bottom_percent": {"Pu 5f": 89, "O 2p": 7, "Ca 3d": 3, "the rest": 2}, "shares_of_the_highest_filled_state_percent": {"Pu 5f": 65, "O 2p": 32, "Ca 3d": 1, "the rest": 2}, "shares_of_the_lowest_empty_state_percent": {"Pu 5f": 90, "O 2p": 5, "Ca 3d": 3, "the rest": 2}}, "ground_state": {"method": "r²SCAN+U", "program": "dft", "energy_above_hull_meV_per_atom": 0, "magnetic_order": "antiferromagnetic", "kind_of_order_is_decided_in_this_method": false}, "notes_on_the_results": {"notes": ["The remaining notes are on the crystal's structure and ground state.", "The ground state's moments on plutonium are the spins alone, without the orbital moments that spin–orbit coupling brings. The real moments on plutonium, and their order, may be quite different, or they may vanish.", "The magnetic order is undecided, since the lowest states are too close to rank with confidence.", "The gap depends on the order: in r²SCAN+U and on the same k-points, another state, with a net moment of 4.0 μB per formula unit, has a gap that is 0.14 eV narrower.", "The electrons with a U may settle in several states, and this is the lowest that a search found in this cell."]}, "run_times": {"this_property": ["r²SCAN+U single point with density of states, 2 runs (24 atoms, 80 k-points, 640-point k-mesh for the density of states, spin-polarised): 1.8 to 3.3 min each on 16 vCPUs.", "Of these, the runs added for the analysis of the shells (methods run: r²SCAN+U) used 28 vCPU-minutes.", "Of these, the runs added for the analysis of the band edges (methods run: r²SCAN+U) used 53 vCPU-minutes.", "A calculation may also rest on runs that weren't added for it."]}}